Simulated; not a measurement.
{"formula": "BiFeO4", "space_group": "Cmmm", "property": "orbital make-up of the electronic states", "method": {"name": "r²SCAN+U (U = 2.5 eV on Fe), with Löwdin's projections of the states", "program": "our DFT code", "known_error": "In our tests on eleven compounds of Cr to Ni, VASP's U, which acts on other orbitals than our DFT code's, gave the d states 1 to 9 points more of the valence edge, in one made the lowest empty state another band's, and moved the d states' centre up by up to 0.4 eV and the anion's p down by up to 0.6 in the five where those were compared, while another choice of orbitals often changes a share by 10 to 60% of itself."}, "notes": ["Our DFT code projects the states on free atoms' orbitals, made orthogonal by Löwdin's method, and our own script averages over energy, so counts and shares are approximate.", "A shell's centre is the mean energy of the middle 80% of its filled states, over all its element's atoms, and its marks are the means around their 10% and 90% points. Its count includes its share of the bonds, so a formally empty shell has one too.", "What a shell has below the lowest energy that is counted, as in the 2s bands of N, O and F, is left out, so its count can be short.", "Energies are from the valence-band top, and states are counted down to −12 eV, or −17 for Bi 6s. A shell may have gaps between its marks, so its centre is a mean and needn't be a level. Weight in a distant band can pull a mark far out, and the centre too.", "The U lowers the filled states of the shell that it acts on and raises the empty ones, so these figures depend on its size.", "The shares of the highest filled and the lowest empty state are means over any states that are degenerate with them. Those within 0.3 eV can differ, since a flatter band nearby can outweigh that state.", "The rest of the states lies in shells that aren't named, such as most elements' outer s, or in no orbital, as between the atoms. Most metals' empty p shells aren't projected on, so their neighbours' counts and shares take in part of that weight.", "These states are calculated without spin–orbit coupling, which would split Bi 6p.", "The remaining notes are on the crystal's structure and ground state.", "In our tests on oxides, the gap in r²SCAN with a U missed measured ones by 0.5 eV on average, and was about as often too wide as too narrow.", "r²SCAN+U can choose the wrong magnetic order, or give one to a crystal that really has none."], "structure": {"cell": {"a": 6.603, "b": 6.774, "c": 3.243}, "sites": [["Bi", "2a", 0, 0, 0], ["Fe", "2c", 0.5, 0, 0.5], ["O", "4g", 0.3143, 0, 0], ["O", "4j", 0, 0.203, 0.5]], "relaxed_in": "r²SCAN+U (U = 2.5 eV on Fe)", "starting_structure": "a calculated one from the Alexandria database"}, "values": {"filled_shells": {"Bi 6s": {"electrons_per_atom": 1.0, "centre_eV": -9.24, "lower_mark_eV": -9.9, "upper_mark_eV": -6.2}, "Bi 6p": {"electrons_per_atom": 1.1, "centre_eV": -4.33, "lower_mark_eV": -6.2, "upper_mark_eV": -2.2}, "Fe 3d": {"electrons_per_atom": 5.6, "centre_eV": -5.66, "lower_mark_eV": -6.7, "upper_mark_eV": -1.8}, "O 2p": {"electrons_per_atom": 5.0, "centre_eV": -2.48, "lower_mark_eV": -5.8, "upper_mark_eV": -0.6}}, "shares_within_0.3_eV_of_the_valence_band_top_percent": {"O 2p": 83, "Fe 3d": 12, "Bi 6s": 1, "Bi 6p": 1, "the rest": 3}, "shares_within_0.3_eV_of_the_conduction_band_bottom_percent": {"O 2p": 47, "Bi 6s": 27, "Fe 3d": 6, "the rest": 21}, "shares_of_the_highest_filled_state_percent": {"O 2p": 85, "Fe 3d": 11, "Bi 6s": 1, "the rest": 3}, "shares_of_the_lowest_empty_state_percent": {"O 2p": 44, "Bi 6s": 26, "Fe 3d": 6, "the rest": 24}}, "ground_state": {"method": "r²SCAN+U", "program": "our DFT code", "energy_above_hull_meV_per_atom": 42, "magnetic_order": "antiferromagnetic"}, "run_times": {"this_property": ["Our DFT code, r²SCAN+U single point with density of states (12 atoms, 6×6×6 k-mesh, 1,452-point k-mesh for the density of states, spin-polarised): 50 s on 16 vCPUs (AMD EPYC)."]}}